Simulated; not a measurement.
{"material": "amorphous Al₆₂Si₂₉Hf₉ oxide", "family": "amorphous high-κ oxides", "design": {"base": "Al", "second": "Hf", "second_percent": 9, "third": "Si", "third_percent": 29, "fourth": null, "fourth_percent": 0, "nitrogen": 0}, "nominal_atomic_percent": {"Al": 23.05, "Hf": 3.35, "O": 62.83, "Si": 10.78}, "method": "One cell of this glass, which learned potentials quenched from the melt and DFT then relaxed. One cell's values scatter about the glass's. Springs kept the hot anions from pairing. So fast a quench leaves more disorder than a real glass has, and the composition may really crystallise or unmix. VASP then calculated the cells in r²SCAN+rVV10 at one k-point, without spin. A cell counts as relaxed if no force is over 0.15 eV/Å. A learned potential proposes how the ions follow a strain or a field, and directions in which it slides are pinned. That can leave one cell's modulus a fifth too high. The moduli are Voigt's averages, an upper bound. Neighbours are counted within 1.32 times the cation's usual distance to its three nearest anions, and their means are over the cations. The mean bond length averages each kind of bond's median. The formation energy is from the elements' crystals and molecules, whose runs had their own cutoff and k-meshes, with no correction. The electrons' responses are plain r²SCAN's. The spectrum is of independent electrons on a finer mesh, with the empty bands raised by HSE06's shift. Tauc's line is fitted where α is 30,000 to 200,000 per cm, and no gap is given where it ends well below the cells' lowest transitions. The index is at 633 nm, from ε∞ in a finite field, with that spectrum's dispersion.", "check_against_measurements": {"summary": "Against measurements on dense films and bulk glasses of oxides and oxynitrides, this method's mean error, and its root-mean-square error in a change, were: density 1% low and 5% (45 cases); Young's modulus 18% low and 21% (29 cases); index 1% high and 3% (34 cases); dielectric constant κ 3% low and 37% (76 cases); Tauc gap 13% low and 23% (31 cases, and 1 with no value). Over amorphous materials of all sorts, they were 1% high and 2% for 50 bond lengths, and 1% high and 13% for 53 coordination numbers. No formation energy or thermal conductivity was compared.", "properties": {"density": {"bar": "met", "least_change_taken_as_resolved": "12%"}, "Young's modulus": {"bar": "missed, with an error in a change of 21% (23% among films), against a bar of 11% and 64% for predicting no change", "least_change_taken_as_resolved": "26%"}, "refractive index": {"bar": "missed, with an error in a change of 4.1% among films, against a bar of 3.5% and 19% for predicting no change", "least_change_taken_as_resolved": "7%"}, "dielectric constant κ": {"bar": "missed, with an error in a change of 37% (45% among films), against a bar of 15% and 90% for predicting no change", "least_change_taken_as_resolved": "57%"}, "Tauc gap": {"bar": "missed, with an error in a change of 23%, against a bar of 9% and 39% for predicting no change", "least_change_taken_as_resolved": "26%"}, "mean bond length": {"bar": "missed, with an error in a change of 2.7% among films, against a bar of 2% and 22% for predicting no change", "least_change_taken_as_resolved": "4%"}, "mean coordination number": {"bar": "missed, with an error in a change of 13% (15% among films), against a bar of 10% and 69% for predicting no change", "least_change_taken_as_resolved": "17%"}}}, "atoms_in_the_cell": {"Al": 24, "Hf": 3, "O": 64, "Si": 11}, "density_g_per_cm3": 3.52, "youngs_modulus_gpa": 128.042, "mean_coordination": 4.474, "mean_bond_length_angstrom": 1.794, "formation_energy_ev_per_atom": -3.155, "static_dielectric_constant": 7.085, "refractive_index": 1.665, "tauc_gap_ev": 5.877, "bulk_modulus_gpa": 98.624, "shear_modulus_gpa": 49.875, "electronic_dielectric_constant": 2.73, "hse06_gap_between_levels_at_gamma_ev": 5.547, "failures": [], "structure_from_the_learned_potential": {"cubic_cell_side_angstrom": 10.605, "positions_angstrom": {"Al": [[0.17, 9.579, 1.26], [4.081, 8.706, 8.115], [3.329, 3.965, 9.863], [2.431, 7.278, 5.896], [3.603, 5.227, 1.687], [8.004, 0.38, 3.172], [3.808, 0.979, 8.738], [8.656, 3.273, 2.048], [0.175, 1.163, 3.29], [7.181, 6.451, 6.012], [6.744, 3.968, 7.183], [1.631, 8.974, 3.381], [9.946, 6.305, 9.784], [5.098, 8.041, 2.446], [0.575, 3.288, 5.377], [8.915, 4.775, 4.826], [3.419, 4.105, 6.955], [8.428, 7.545, 3.163], [4.418, 5.825, 4.606], [6.485, 5.387, 3.261], [0.647, 6.101, 3.379], [5.025, 8.9, 5.174], [5.445, 1.575, 6.117], [7.573, 9.554, 5.451]], "Hf": [[5.474, 2.215, 0.734], [2.851, 7.613, 0.135], [2.64, 1.181, 5.308]], "O": [[2.571, 8.845, 8.975], [3.271, 5.684, 5.929], [4.873, 10.075, 8.931], [10.227, 3.861, 1.638], [6.549, 8.096, 5.71], [4.396, 7.53, 4.149], [3.807, 0.993, 6.97], [6.53, 1.251, 2.781], [0.125, 2.368, 9.292], [2.617, 10.049, 4.33], [4.302, 3.887, 0.804], [0.653, 1.404, 5.02], [0.781, 7.553, 9.881], [9.007, 7.588, 9.051], [4.547, 7.373, 9.137], [7.266, 3.747, 8.85], [8.053, 4.862, 6.368], [2.295, 3.564, 8.368], [3.757, 8.479, 6.431], [0.29, 5.044, 9.172], [5.175, 9.672, 3.396], [4.53, 1.512, 4.485], [9.223, 9.011, 0.73], [5.04, 3.342, 6.642], [6.866, 8.61, 10.135], [6.703, 7.039, 2.55], [8.449, 6.57, 4.661], [4.182, 1.209, 1.898], [0.191, 10.014, 3.033], [8.269, 0.602, 4.903], [10.027, 7.048, 2.593], [0.109, 4.848, 4.487], [6.264, 6.007, 7.556], [1.609, 7.398, 4.27], [2.402, 3.192, 5.666], [6.133, 5.605, 10.243], [2.765, 5.635, 0.004], [0.334, 9.718, 8.087], [7.92, 4.351, 3.263], [8.697, 5.419, 0.031], [1.875, 4.963, 2.397], [7.996, 9.246, 3.565], [6.065, 5.513, 4.981], [7.284, 3.401, 0.839], [9.447, 1.145, 7.137], [8.836, 9.24, 6.578], [3.867, 6.958, 1.764], [4.713, 4.933, 3.089], [4.23, 4.874, 8.541], [1.711, 8.645, 1.581], [4.506, 2.325, 9.566], [0.092, 3.683, 6.971], [0.476, 0.608, 0.705], [7.128, 2.261, 6.463], [2.289, 0.823, 9.464], [1.868, 2.973, 0.428], [5.941, 10.426, 5.831], [1.38, 2.38, 2.909], [8.596, 10.207, 9.053], [6.313, 0.497, 0.171], [4.676, 8.986, 0.805], [9.292, 2.954, 5.041], [9.157, 1.576, 2.566], [1.287, 7.402, 7.18]], "Si": [[9.444, 10.218, 7.676], [7.426, 4.579, 10.204], [1.088, 8.347, 8.451], [1.16, 1.593, 10.257], [5.707, 9.695, 10.371], [1.167, 3.549, 1.829], [0.615, 3.687, 8.443], [5.355, 5.988, 8.873], [8.458, 8.831, 9.908], [8.606, 1.802, 5.94], [5.033, 0.687, 3.142]]}}, "structure_relaxed_by_dft": {"cubic_cell_side_angstrom": 10.588, "positions_angstrom": {"Al": [[0.164, 9.557, 1.269], [4.067, 8.683, 8.107], [3.326, 3.946, 9.856], [2.411, 7.272, 5.891], [3.601, 5.214, 1.687], [7.995, 0.373, 3.151], [3.809, 0.978, 8.712], [8.648, 3.26, 2.046], [0.17, 1.158, 3.31], [7.18, 6.449, 6.005], [6.734, 3.968, 7.169], [1.639, 8.959, 3.381], [9.93, 6.303, 9.786], [5.087, 8.029, 2.446], [0.578, 3.287, 5.369], [8.911, 4.773, 4.814], [3.415, 4.104, 6.951], [8.417, 7.532, 3.142], [4.408, 5.816, 4.61], [6.474, 5.373, 3.256], [0.654, 6.09, 3.36], [5.009, 8.891, 5.17], [5.441, 1.581, 6.097], [7.56, 9.537, 5.433]], "Hf": [[5.478, 2.215, 0.728], [2.846, 7.594, 0.141], [2.645, 1.203, 5.282]], "O": [[2.56, 8.823, 8.969], [3.264, 5.686, 5.938], [4.859, 10.054, 8.913], [10.219, 3.843, 1.634], [6.535, 8.085, 5.71], [4.389, 7.518, 4.145], [3.8, 0.998, 6.947], [6.523, 1.25, 2.756], [0.113, 2.367, 9.285], [2.621, 10.038, 4.332], [4.308, 3.874, 0.813], [0.652, 1.401, 5.032], [0.77, 7.538, 9.885], [8.993, 7.575, 9.031], [4.534, 7.354, 9.129], [7.256, 3.733, 8.838], [8.051, 4.857, 6.358], [2.285, 3.562, 8.358], [3.736, 8.467, 6.425], [0.282, 5.043, 9.161], [5.166, 9.658, 3.388], [4.532, 1.532, 4.459], [9.192, 9.01, 0.73], [5.033, 3.341, 6.625], [6.84, 8.58, 10.116], [6.694, 7.024, 2.545], [8.441, 6.562, 4.644], [4.167, 1.203, 1.875], [0.194, 9.995, 3.042], [8.255, 0.604, 4.881], [10.012, 7.026, 2.562], [0.12, 4.845, 4.477], [6.266, 5.993, 7.549], [1.605, 7.381, 4.261], [2.399, 3.204, 5.661], [6.127, 5.59, 10.236], [2.763, 5.612, 0.003], [0.326, 9.717, 8.099], [7.911, 4.34, 3.257], [8.686, 5.416, 0.048], [1.877, 4.949, 2.398], [7.974, 9.226, 3.552], [6.059, 5.514, 4.977], [7.281, 3.388, 0.843], [9.424, 1.151, 7.126], [8.835, 9.226, 6.552], [3.867, 6.943, 1.757], [4.703, 4.926, 3.093], [4.231, 4.851, 8.531], [1.712, 8.633, 1.589], [4.497, 2.321, 9.548], [0.081, 3.673, 6.96], [0.481, 0.589, 0.698], [7.117, 2.266, 6.44], [2.283, 0.822, 9.424], [1.874, 2.955, 0.427], [5.93, 10.416, 5.811], [1.393, 2.36, 2.918], [8.553, 10.19, 9.029], [6.312, 0.494, 0.161], [4.655, 8.981, 0.808], [9.286, 2.953, 5.016], [9.151, 1.572, 2.559], [1.261, 7.4, 7.168]], "Si": [[9.42, 10.207, 7.663], [7.422, 4.566, 10.194], [1.07, 8.336, 8.451], [1.157, 1.58, 10.236], [5.689, 9.677, 10.35], [1.176, 3.532, 1.832], [0.605, 3.683, 8.434], [5.349, 5.972, 8.864], [8.431, 8.816, 9.891], [8.595, 1.805, 5.919], [5.024, 0.687, 3.123]]}}, "run_times": ["melt and quench on the learned potential PET-MAD-S 1.6 (with VASP's single points, to correct its pressure), 6 runs (97 to 102 atoms): 6,472 to 7,881 s each on 4 vCPUs (AMD EPYC).", "r²SCAN+rVV10 relaxation in VASP, 6 runs (97 to 102 atoms): 178 to 663 s each on 16 vCPUs (AMD EPYC, Intel Xeon).", "r²SCAN response to a field in VASP, 4 runs (100 to 102 atoms): 540 to 1,132 s each on 16 vCPUs (AMD EPYC, Intel Xeon).", "r²SCAN+rVV10 force constants in VASP, 4 runs (100 to 102 atoms): 411 to 706 s each on 16 vCPUs (AMD EPYC, Intel Xeon).", "r²SCAN+rVV10 elastic constants in VASP, 6 runs (97 to 102 atoms): 766 to 1,326 s each on 16 vCPUs (AMD EPYC, Intel Xeon).", "HSE06 levels in VASP, 4 runs (100 to 102 atoms): 146 to 168 s each on 16 vCPUs (AMD EPYC).", "r²SCAN optical spectrum in VASP, 4 runs (100 to 102 atoms): 428 to 563 s each on 16 vCPUs (AMD EPYC, Intel Xeon)."]}